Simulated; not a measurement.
{"formula": "AgAu3Zn2", "space_group": "Cmmm", "property": "surface energy and work function", "of": {"face": "(1 1 0)", "terminations": ["Ag, with Au at 0.79 Å beneath it as cut", "Au, with Zn at 0.70 Å, Au at 1.40 Å and Zn at 2.09 Å beneath it as cut"]}, "method": {"name": "r²SCAN on a slab", "program": "dft", "known_error": "In our r²SCAN tests, work functions were 0.2 eV too low on average and up to 0.7 (37 faces of 16 crystals), and five elements' mean surface energies within 21% of measurement; compounds' are untested."}, "notes": ["The surface stress is rough: in our test on one face of a metal, it went from 0.8 to 1.9 N/m with the mesh and the thickness.", "The cut breaks 17.9 Ag–Au (2.77 to 2.92 Å), 17.9 Au–Zn (2.79 Å), 8.9 Ag–Zn (3.17 Å) and 4.5 Au–Au (3.00 Å) bonds per nm², for the two new faces together.", "The slab's two sides differ, so its energy and stress are their means, and any pair of numbers is in the order of the terminations.", "The slab is bare and stoichiometric. A learned potential (PET-OMat) chose its cut and starting positions, from which r²SCAN relaxed it, with its middle held. A reconstruction may have been missed, and no other thickness was tried.", "The values leave out spin–orbit coupling."], "caution": "Some of these results are doubtful; see the notes after them.", "values": {"mean_surface_energy_J_per_m2": 0.95, "work_function_eV": [4.26, 4.86], "mean_tensile_surface_stress_averaged_over_directions_N_per_m": 1.7, "outer_atoms_move_out_from_slab_middle_A": [{"Ag": 0.02}, {"Au": -0.36}]}, "structure": {"cell": {"a": 4.61, "b": 13.73, "c": 3.087}, "sites": [["Ag", "2a", 0, 0, 0], ["Au", "2c", 0.5, 0, 0.5], ["Au", "4j", 0, 0.1803, 0.5], ["Zn", "4i", 0, 0.3418, 0]], "relaxed_in": "r²SCAN", "starting_structure": "a calculated one from the Alexandria database", "slab": {"atoms": 24, "thickness_A": 17.5, "surface_cell": {"a": 3.09, "b": 7.24, "gamma": 90.0}}}, "ground_state": {"method": "r²SCAN", "program": "dft", "energy_above_hull_meV_per_atom": 19, "magnetic_order": "none"}, "notes_on_the_results": {"notes": ["Relaxed in a learned potential, the crystal itself gains a little by distorting, which may have lowered this surface energy by up to 0.05 J/m².", "Another cut of this face gives 0.94 J/m²."]}, "run_times": {"this_property": ["The learned potential PET-OMat, first guess at the structure, which DFT may not use (6 atoms): 11 s on 4 vCPUs (Intel Xeon).", "The learned potential PET-OMat, screening and relaxations of candidate slabs, 3 runs (at most 112 atoms): from 35 s (1 face) to 3.5 min (13 faces) on 16 vCPUs (Intel Xeon), summing to 4.8 min.", "r²SCAN relaxation in a fixed cell, 5 runs (cell with vacuum, 4 steps): from 11 s (12 atoms, 96 k-points) to 60 s (48 atoms, 36 k-points) on 16 vCPUs (AMD EPYC), summing to 2.5 min.", "r²SCAN single point, 7 runs: from 13 s (6 atoms, 2,088 k-points) to 95 s (48 atoms, 72 k-points, cell with vacuum) on 16 vCPUs, summing to 4.1 min.", "r²SCAN single point, 2 runs (12 atoms, 216 k-points, cell with vacuum): 66 to 80 s each on 4 vCPUs (Intel Xeon).", "Together these used 3.2 vCPU-hours.", "These runs were for 5 cuts of its faces together."]}}